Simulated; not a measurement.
{"film": "amorphous In–Ga oxide (In:Ga = 1:5)", "defect": "an oxygen vacancy", "method": "Plane-wave PAW DFT in VASP 6.6.1, with the potentials In_d, Ga_d_GW, Zn, O and H, at 450 eV, in a periodic amorphous cell of about 72 metal atoms, made self-consistent at the one k-point (¼, ¼, ¼). Each run begins with a rough one in PBEsol, which in a charged cell gives a BRMIX warning, as it starts from neutral atoms. Every run is a single point at a structure that r²SCAN relaxed in our DFT code, in a cell that a learned potential had quenched. A defect's structure is a minimum from a search about one site. It needn't be the lowest there, nor its charge the stable one. The cell has one defect for about 100 O, and a uniform background cancels any charge. Its O are matched to the perfect film's by the least movement, which also names any vacant site, and a distance from the defect is from the nearest of that site and its H. The O K edge is the absorption of X-rays by one O's 1s electron, in the dipole approximation, as the mean of three polarisations. The cell is made self-consistent, without spin, with a whole 1s electron or half of one taken from that O and from the cell, in the meta-GGA r²SCAN or LAK. With that density held, the empty levels are found at four special k-points. A line's energy is its level, plus the cost in total energy of the whole hole in the same functional, plus one constant for each method, which puts crystalline ZnO's highest peak at 537.6 eV, the median of seven published spectra, which span 1.1 eV. Lines are Gaussians, 1 eV wide at half height, and there are no vibrations or excitations of a second electron. Everything is for 528 to 548 eV. The edge is where the cross-section first reaches 0.25 Mb, the mean energy is weighted by it, and a peak is a maximum that stands out by 3% of the highest. An initial-state shift is the depth of r²SCAN's 1s level with no hole, less the mean in the perfect cell. For that, the levels of the half of the atoms that lie furthest from the defect are aligned with the perfect cell's. The O is the hydroxyl's, or at a vacancy the one within 4 Å whose level the vacancy changes most, up or down. It's compared with the O at the same site of the perfect film. A film's spectrum would be the mean over all its O. In, Ga and Zn count as bonded to O within 2.65, 2.35 and 2.5 Å, and to H within 2.45, 2.2 and 2.25, and H to O within 1.3.", "film's_making": "The film is modelled by 8 cubic, periodic and stoichiometric cells of 180 atoms, with no surface and no hydrogen of their own. A learned potential cooled each from a melt, at 10 K/ps from 1,900 to 700 K, at no pressure. r²SCAN relaxed the cells to zero pressure, though a cube keeps a shear stress of about 1 GPa, and aged them: it put a vacancy (neutral, and +2) or a proton at each O, or a hydride beside each metal atom, relaxed, undid that and relaxed again, and kept any form that was over 0.04 eV lower with no O–O or metal–metal bond. A wider search can still find lower ones. A sputtered or ALD film isn't made so, and its structure may differ.", "known_errors": "At three sites in r²SCAN with a whole hole, a 3×3×3 mesh in place of the four k-points changed the cross-section by 1% on average, and moved the edge and peaks by at most 0.1 eV, though a faint peak can come or go. No larger cell was tried, and no second code has repeated a spectrum.", "lab_check": "Six measured peaks of crystalline β-Ga₂O₃, In₂O₃ and Mg(OH)₂ were compared with our nearest ones. On the scale that we had fixed beforehand, from the highest peaks of ZnO and MgO, r²SCAN's with a whole hole were 1.0 eV off on average, or 30% of the peaks' spacing, which misses our bar of 15%. That matched different peaks of MgO, so after seeing the spectra we set the scale here on ZnO alone. On it the miss is 0.5 eV (15%) with a whole hole in either functional, which is no fresh test. Half a hole does as well on the oxides, but gives no separate first peak in the hydroxide. The heights weren't checked, and we found no measured spectrum of a film like these or of a defect.", "series": "O K edges: oxygen vacancies in amorphous In–Ga oxide (In:Ga = 1:5)", "cell": {"name": "cell 5, site 119", "atoms_with_no_defect": "In12 Ga60 O108", "side_Å": 12.96, "film's_density_g/cm³": 5.5}, "charge": "0", "metals_about_the_vacant_site_in_the_perfect_film": "InGa2", "atoms_within_4_Å_of_the_defect_or_described_below,_by_their_numbers_in_this_cell,_xyz_in_Å": "the vacant site: 0.00 0.00 0.00; Ga 69: 1.40 -0.02 0.46; Ga 51: -0.43 1.53 -0.69; In 6: -1.59 -0.88 1.23; O 137: -2.46 0.02 -0.49; O 113: 1.63 0.65 2.26; O 158: -0.04 -1.73 2.41; O 161: 2.51 -1.56 0.42; O 94: 2.87 0.75 -0.47; O 122: -1.57 2.53 0.55; O 107: -1.09 0.77 2.72; O 117: 0.87 0.15 -2.93; O 130: 0.91 2.73 -1.19; O 172: -1.45 2.22 -2.15; O 109: -2.23 -2.68 0.15; Ga 28: 0.37 -0.22 3.52; Ga 65: -0.48 -0.96 -3.44; Ga 61: -1.04 2.59 2.36; O 128: -1.16 -2.40 -2.51; In 11: -3.02 -1.78 -1.58; In 8: 2.62 1.94 -2.13", "O": "atom 137", "is": "the most changed O within 4 Å", "neighbours_(and_how_many_O_each_metal_has)": "Ga at 1.84 Å (4 O), In at 2.13 Å (5 O), In at 2.18 Å (6 O)", "from_the_defect_Å": 2.51, "in_the_perfect_film": "Ga at 1.81 Å (4 O), In at 2.15 Å (6 O), In at 2.15 Å (6 O)", "moved_from_there_Å": 0.14, "initial-state_shift_in_r²SCAN_eV": 0.36, "of_which_the_change_from_the_perfect_film_eV": 0.47, "absorption_in_the_perfect_film": {"cross-section_in_Mb_at_every_0.5_eV_from_528_eV": {"r²SCAN, whole hole": "0.00 0.00 0.00 0.00 0.00 0.00 0.01 0.04 0.14 0.38 0.82 1.22 1.14 0.83 0.74 0.79 0.76 0.76 0.69 0.58 0.59 0.67 0.77 0.84 0.84 0.66 0.48 0.41 0.38 0.36 0.34 0.32 0.30 0.29 0.25 0.25 0.28 0.28 0.27 0.30 0.35", "r²SCAN, half a hole": "0.00 0.00 0.00 0.00 0.00 0.01 0.03 0.08 0.18 0.36 0.67 0.97 0.98 0.91 0.94 0.95 0.95 0.89 0.77 0.71 0.71 0.76 0.88 1.09 1.12 0.88 0.69 0.56 0.50 0.47 0.45 0.41 0.37 0.32 0.31 0.32 0.32 0.29 0.30 0.34 0.36", "LAK, whole hole": "0.00 0.00 0.00 0.00 0.00 0.00 0.01 0.05 0.16 0.41 0.81 1.14 1.06 0.86 0.85 0.81 0.70 0.70 0.63 0.55 0.58 0.65 0.74 0.81 0.80 0.63 0.46 0.40 0.37 0.36 0.34 0.32 0.31 0.28 0.25 0.25 0.27 0.27 0.27 0.30 0.34"}, "peaks_in_eV_(and_Mb)": {"r²SCAN, whole hole": "533.6 (1.26), 535.5 (0.79), 539.7 (0.86)", "r²SCAN, half a hole": "533.7 (1.01), 535.9 (0.95), 539.8 (1.15)", "LAK, whole hole": "533.6 (1.16), 539.7 (0.82)"}, "edge_eV": {"r²SCAN, whole hole": 532.28, "r²SCAN, half a hole": 532.23, "LAK, whole hole": 532.23}, "mean_energy_eV": {"r²SCAN, whole hole": 538.33, "r²SCAN, half a hole": 538.65, "LAK, whole hole": 538.32}}, "absorption_with_the_defect": {"cross-section_in_Mb_at_every_0.5_eV_from_528_eV": {"r²SCAN, whole hole": "0.00 0.00 0.00 0.00 0.00 0.00 0.02 0.11 0.32 0.57 0.94 1.33 1.16 0.70 0.57 0.71 0.79 0.75 0.70 0.64 0.57 0.57 0.65 0.70 0.67 0.60 0.51 0.46 0.40 0.35 0.35 0.34 0.31 0.30 0.28 0.27 0.28 0.27 0.26 0.26 0.32", "r²SCAN, half a hole": "0.00 0.00 0.00 0.00 0.00 0.01 0.06 0.21 0.40 0.52 0.78 1.11 1.08 0.87 0.85 0.95 0.95 0.88 0.80 0.74 0.69 0.73 0.81 0.86 0.86 0.78 0.71 0.61 0.48 0.45 0.44 0.41 0.38 0.35 0.33 0.33 0.32 0.29 0.27 0.31 0.37", "LAK, whole hole": "0.00 0.00 0.00 0.00 0.00 0.00 0.03 0.13 0.33 0.58 0.93 1.27 1.07 0.69 0.66 0.75 0.72 0.67 0.66 0.60 0.54 0.55 0.64 0.67 0.64 0.57 0.48 0.44 0.39 0.34 0.34 0.34 0.31 0.30 0.28 0.27 0.28 0.27 0.26 0.26 0.33"}, "peaks_in_eV_(and_Mb)": {"r²SCAN, whole hole": "533.6 (1.35), 535.9 (0.79), 539.5 (0.70)", "r²SCAN, half a hole": "533.7 (1.15), 535.7 (0.97), 539.7 (0.87)", "LAK, whole hole": "533.6 (1.28), 535.6 (0.76), 539.4 (0.67)"}, "edge_eV": {"r²SCAN, whole hole": 531.85, "r²SCAN, half a hole": 531.6, "LAK, whole hole": 531.81}, "mean_energy_eV": {"r²SCAN, whole hole": 538.15, "r²SCAN, half a hole": 538.37, "LAK, whole hole": 538.15}}, "change_from_the_perfect_film_eV": {"edge": {"r²SCAN, whole hole": -0.43, "r²SCAN, half a hole": -0.64, "LAK, whole hole": -0.42}, "mean energy": {"r²SCAN, whole hole": -0.18, "r²SCAN, half a hole": -0.28, "LAK, whole hole": -0.17}}, "run_times": ["r²SCAN ground state, with core levels and field gradients, in VASP, 2 runs (179 to 180 atoms): 736 to 905 s each on 16 vCPUs (AMD EPYC).", "r²SCAN single point with a core hole, and its absorption at that density, in VASP, 2 runs (179 to 180 atoms): 2,469 to 2,528 s each on 16 vCPUs (AMD EPYC).", "r²SCAN single point with half a core hole, and its absorption at that density, in VASP, 2 runs (179 to 180 atoms): 2,313 to 2,504 s each on 16 vCPUs (AMD EPYC).", "LAK single point with a core hole, and its absorption at that density, in VASP, 2 runs (179 to 180 atoms): 2,406 to 2,781 s each on 16 vCPUs (Intel Xeon).", "LAK ground state, with core levels and field gradients, in VASP, 2 runs (179 to 180 atoms): 795 to 806 s each on 16 vCPUs (AMD EPYC)."]}